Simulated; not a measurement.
{"formula": "NaSnN", "space_group": "P6_3mc", "property": "dielectric response", "method": {"name": "r²SCAN perturbation theory for the field, and r²SCAN+rVV10 finite displacements for the vibrations, at 0 K", "program": "dft", "known_error": "In our tests against measurements, in r²SCAN, electronic permittivities of main-group and closed-shell compounds were typically 4% too high (65 crystals), and static ones under 20 were 4% off (85, mostly measured at room temperature)."}, "notes": ["The indices and the reflectance, at normal incidence, hold well below the gap and above the vibrations, and the polarisability is by Clausius and Mossotti's relation. A single permittivity is a mean over directions, and the single index and the reflectance follow from the mean electronic permittivity. The principal indices are listed lowest first, and the birefringence is their spread.", "Tensors have x along a and y in the plane of a and b, and a Born tensor is that of the atom at its site's listed position, with a row for each direction of the field.", "The listed frequencies are harmonic, at Γ and transverse, with each degenerate set given once. Stability away from Γ wasn't calculated.", "The static permittivity is for a cell that keeps its shape, so it leaves out any part from a piezoelectric strain.", "The values leave out spin–orbit coupling.", "The remaining notes are on the crystal's structure and ground state.", "One of its competing phases is an azide, and r²SCAN makes azides too stable beside N₂. So an azide can seem stable though the real one would release energy by giving off N₂.", "The gap in r²SCAN+rVV10 is typically 20 to 30% too narrow, by our tests."], "values": {"static_permittivity": 12.0, "electronic_permittivity": 7.35, "ionic_permittivity": 4.69, "refractive_index": 2.71, "principal_refractive_indices": [2.306, 2.893, 2.893], "birefringence": 0.587, "reflectance_below_the_gap": 0.213, "electronic_polarisability_Å3_per_formula_unit": 8.36, "static_permittivity_tensor": [[13.9, 0, 0], [0, 13.9, 0], [0, 0, 8.25]], "electronic_permittivity_tensor": [[8.37, 0, 0], [0, 8.37, 0], [0, 0, 5.32]], "born_charges_e": [{"site": "Na", "mean": 1.08, "tensor": [[0.89, 0, 0], [0, 0.89, 0], [0, 0, 1.46]]}, {"site": "Sn", "mean": 1.81, "tensor": [[2.51, 0, 0], [0, 2.51, 0], [0, 0, 0.42]]}, {"site": "N", "mean": -2.9, "tensor": [[-3.4, 0, 0], [0, -3.4, 0], [0, 0, -1.88]]}], "infrared_active_frequencies_cm-1": [137, 236, 415, 497], "permittivity_that_each_adds": [0.37, 0.69, 3.34, 0.29], "other_optical_frequencies_cm-1": [40, 92, 132, 253, 415, 543], "highest_polar_longitudinal_frequency_cm-1": 540}, "structure": {"cell": {"a": 3.32, "c": 10.806}, "sites": [["Na", "2b", "1/3", "2/3", 0], ["Sn", "2a", 0, 0, 0.2443], ["N", "2b", "1/3", "2/3", 0.6456]], "relaxed_in": "r²SCAN+rVV10", "starting_structure": "a measured one from the Crystallography Open Database"}, "ground_state": {"method": "r²SCAN+rVV10", "program": "dft", "energy_above_hull_meV_per_atom": 0, "magnetic_order": "none"}, "notes_on_the_results": {"notes": ["Of the 4.69 that the ions add to the mean permittivity, 3.34 comes from the vibration at 415 cm⁻¹ (kinetic energy 91% N) and 0.69 from that at 236 cm⁻¹ (85% Na and 12% Sn). The lowest vibration that adds 0.1 or more is at 137 cm⁻¹ (84% Na and 16% Sn), and adds 0.37. The polar vibrations' mean frequency, weighted by what each adds and taken over inverse squares, is 299 cm⁻¹.", "The lowest optical vibration's kinetic energy is 82% Sn, and the highest one's 91% N."]}, "run_times": {"this_property": ["r²SCAN+rVV10 finite-difference Γ-point phonons with their ground state (6 atoms, 192 k-points): 18 s on 16 vCPUs (AMD EPYC).", "r²SCAN DFPT permittivity and Born charges with their ground state (6 atoms, 192 k-points, further k-points of its own for the field's response): 26 s on 4 vCPUs (AMD EPYC).", "Together these used 6.5 vCPU-minutes."]}}